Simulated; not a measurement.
{"formula": "TiBO3", "space_group": "C2/c", "property": "band gap", "method": {"name": "HSE06, without phonons or spin–orbit coupling", "program": "dft", "known_error": "In our tests on seven magnetic oxides of Ti or V, HSE06's gap was 0.9 to 2.2 eV wider than the measured one."}, "notes": ["The least direct gap is taken within one spin.", "HSE06's band edges were sought on its k-mesh, at points where the ground state's bands lie at or near their edges, and where its own levels pointed to a narrower gap. So a place that symmetry doesn't fix is usually taken from those bands, and is only rough.", "Excitations within a partly filled d shell can absorb light far below this gap.", "Coordinates of k are in the reciprocal axes of the conventional cell.", "The remaining notes are on the crystal's structure and ground state.", "r²SCAN+U can choose the wrong magnetic order, or give one to a crystal that really has none.", "A U can give moments to a compound with one d electron that really has none, as it does the metal SrVO₃, and VO₂, whose ions really pair.", "With a U, an order of the d orbitals can distort a crystal far more than it really does."], "caution": "The crystal's structure or ground state is in some doubt; see the notes after the results.", "structure": {"cell": {"a": 8.184, "b": 4.633, "c": 5.675, "beta": 118.16}, "sites": [["Ti", "4c", 0.25, 0.25, 0], ["B", "4e", 0, 0.2503, 0.25], ["O", "4e", 0, 0.5468, 0.25], ["O", "8f", 0.1458, 0.0997, 0.2514]], "relaxed_in": "r²SCAN+U (U = 1.4 eV on Ti)", "starting_structure": "a measured one from the Crystallography Open Database"}, "values": {"band_gap_eV": 2.57, "gap_type": "indirect", "valence_top_at": "near k = (0.27, 0, −0.39)", "conduction_bottom_at": "zone-boundary point k = (0.5, 0.5, −0.5)", "least_direct_gap_eV": 2.74, "least_direct_gap_at": "Γ", "sizes_of_the_largest_moments_within_atomic_spheres_μB": {"Ti": 0.74}}, "ground_state": {"method": "r²SCAN+U", "program": "dft", "energy_above_hull_meV_per_atom": 0, "band_gap_eV": 1.56, "magnetic_order": "ferromagnetic", "kind_of_order_is_decided_in_this_method": false}, "notes_on_the_results": {"notes": ["Both edges belong to the majority spin.", "The remaining notes are on the crystal's structure and ground state.", "The crystal's relaxation began in space group R-3c with 10 atoms in the primitive cell, and didn't keep that symmetry.", "The magnetic order is undecided, since the lowest states are too close to rank with confidence.", "The gap depends on the order: in r²SCAN+U and on the same k-points, another state, with opposed spins and no net moment, has a gap that is 0.28 eV wider."]}, "run_times": {"this_property": ["HSE06 single point with band energies (10 atoms, 72 k-points, bands at 2 k-points, spin-polarised): 88 s on 16 vCPUs (AMD EPYC)."]}}